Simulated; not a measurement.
{"formula": "In(SH)Se", "space_group": "Cmc2_1", "property": "spin–orbit splittings at the band edges", "method": {"name": "r²SCAN with spin–orbit coupling", "program": "dft", "known_error": "In our tests on 11 semiconductors with no atom heavier than tellurium, r²SCAN's split-off energies were typically 5% under the measured ones (in Carrier and Wei, arXiv:cond-mat/0403409), while its gaps are usually too narrow, and its spin splittings have had only one test against measurement (Sakano et al., arXiv:1205.3005)."}, "notes": ["The bands, and so the gap, were made self-consistent with spin–orbit coupling, with no atom moved.", "Coordinates of k are in the reciprocal axes of the conventional cell.", "The remaining notes are on the crystal's structure and ground state.", "The gap in r²SCAN+rVV10 is typically 20 to 30% too narrow, by our tests."], "caution": "The crystal's structure or ground state is in some doubt; see the notes after the results.", "values": {"r²SCAN_gap_without_the_coupling_eV": 1.81, "r²SCAN_gap_with_the_coupling_eV": 1.8, "valence_top_at": "zone-boundary point k = (0, 1, 0)", "conduction_bottom_at": "Γ", "valence_spin_splitting_meV": 0, "valence_spin_splitting_coefficient_α_eV_Å": "under 0.05", "conduction_spin_splitting_meV": 0, "conduction_spin_splitting_coefficient_α_eV_Å": 0.21}, "structure": {"cell": {"a": 3.782, "b": 14.388, "c": 6.194}, "sites": [["In", "4a", 0, 0.1928, 0], ["H", "4a", 0, 0.4762, 0.413], ["Se", "4a", 0, 0.177, 0.5769], ["S", "4a", 0, 0.4264, 0.5995]], "relaxed_in": "r²SCAN+rVV10", "starting_structure": "a calculated one, made by putting other elements into a structure from the Materials Project or the Crystallography Open Database and relaxing it with the learned potential PET-OMat"}, "ground_state": {"method": "r²SCAN+rVV10", "program": "dft", "energy_above_hull_meV_per_atom": 4, "magnetic_order": "none"}, "notes_on_the_results": {"notes": ["Without the coupling, neither edge is a threefold level that lies clear of the other bands, so no split-off energy is given.", "Spins at the valence edge: the band's two branches lie within 1 meV of each other. Near the zone-boundary point k = (0, 1, 0) they have no splitting that is linear in k, or one with a coefficient under 0.05 eV Å. The fit gives about 0.026, which is too small to be resolved here.", "Spins at the conduction edge: the band's two branches lie within 1 meV of each other. Near Γ they part by 2αk, with a linear coefficient α of 0.21 eV Å along [1 0 0], 0.11 along [0 1 0], and next to nothing at right angles to both. The spins circle round the point at right angles to k, in Rashba's pattern. Their component along any one axis makes up at most 77% of their squared length, with each direction of k weighted by its splitting squared. Rashba's pattern makes up 92% of the spins' squared length, with the same weights.", "The remaining notes are on the crystal's structure and ground state.", "The crystal's relaxation moved far from the starting structure."]}, "run_times": {"this_property": ["r²SCAN single point, 2 runs (8 atoms): 6 s (48 k-points) and 11 s (240 k-points) on 4 vCPUs (AMD EPYC).", "r²SCAN single point with band energies, 2 runs (8 atoms, 48 k-points): 7 s (bands at 23 k-points) and 16 s (bands at 102 k-points) on 4 vCPUs (AMD EPYC).", "r²SCAN+SOC single point with band energies (8 atoms, 48 k-points, with a search for the band edges over many further k-points): 21 s on 16 vCPUs (AMD EPYC).", "Together these used 8.3 vCPU-minutes."]}}